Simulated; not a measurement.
{"formula": "Ti6NbRu5", "space_group": "Immm", "property": "optical response and colour of a metal", "method": {"name": "r²SCAN", "program": "dft", "known_error": "In our tests on 21 metals, its reflectance near 633 nm missed the measured one by 4 percentage points in the median, but by 19 to 28 in copper, TiN and AuAl₂, and in an earlier test by 38 in VN."}, "notes": ["The spectrum is that of independent particles, without local fields or spin–orbit coupling. The free electrons' damping isn't calculated, but taken as 0.1 eV. The transitions between bands are smeared by 0.1 eV, and their lifetimes, which would smooth peaks and dips, are left out.", "A reflectance is a flat surface's at normal incidence, and the colour is that of its mirror reflection in daylight. They and ε are means over polarisations. The film is free-standing and has that mean ε, and the sunlight is AM1.5G. The sphere is far smaller than the wavelength, and a value for a range is a mean over photon energy.", "The lowest plasmon is taken as the first energy at which ε₁ rises through zero with an ε₂ under 2, or under 5 if that zero is sharp. The strongest peak of energy loss can lie far higher. Over 8 eV ε₁ often grazes zero, so the plasmon can be many eV wide, and another zero could have counted. Its energy hasn't been tested against measurement."], "values": {"unscreened_plasma_energy_of_free_electrons_eV": 4.9, "least_unscreened_plasma_energy_over_polarisations_eV": 4.49, "polarisation_of_plasmon_and_onset": "along b", "lowest_plasmon_eV": 10.88, "interband_onset_eV": null, "reflectance_percent": {"450 nm": 59, "550 nm": 61, "633 nm": 61, "650 nm": 61}, "permittivity_at_633_nm": {"ε1": 8.2, "ε2": 40}, "interband_ε2": {"0.5 eV": 69, "0.75 eV": 30, "1 eV": 15, "1.25 eV": 20, "1.5 eV": 28, "2 eV": 39, "3 eV": 24, "5 eV": 14}, "colour_CIELAB": {"L*": 82, "a*": 1, "b*": 2, "C*": 2}, "sunlight_absorbed_by_an_opaque_piece_percent": 39, "daylight_through_a_10_nm_film_percent": 12, "width_of_hyperbolic_range_eV": 0.0, "absorption_of_a_small_sphere_in_water_um2_per_um3": {"400 to 700 nm": 8.8, "700 to 1350 nm": 4.4}, "mean_interband_ε2_from_800_to_2500_nm": 27}, "structure": {"cell": {"a": 4.376, "b": 6.185, "c": 13.134}, "sites": [["Ti", "4g", 0, 0.2556, 0], ["Ti", "8l", 0, 0.2478, 0.3309], ["Nb", "2b", 0, 0.5, 0.5], ["Ru", "2c", 0.5, 0.5, 0], ["Ru", "4i", 0, 0, 0.168], ["Ru", "4j", 0.5, 0, 0.3331]], "relaxed_in": "r²SCAN", "starting_structure": "a guess, made by putting other elements into a known structure and scaling its cell"}, "ground_state": {"method": "r²SCAN", "program": "dft", "energy_above_hull_meV_per_atom": 56, "magnetic_order": "none"}, "notes_on_the_results": {"notes": ["The free electrons' plasma energy is 4.90 eV (4.5 along a, 5.2 along b and 5.0 along c). The plasmon is given for light polarised along b, where the crystal conducts best. That polarisation's ε₁ first rises through zero at 1.08 eV, but with an ε₂ of 18 that is too damped to count as a plasmon. The lowest zero that is sharp, or has little loss, is the plasmon at 10.88 eV.", "Up to 8 eV, the mean ε₂ of the transitions between bands has a local peak of 39 at 2.0 eV. For light polarised along b, the ε₂ of the transitions between bands is already over 1 at 0.3 eV, the lowest energy that is looked at, so no onset is given. A clear window, in which it stays under 1 just above the plasmon, is looked for only where the plasmon lies under 5 eV.", "At 633 nm, depending on the polarisation, it reflects 63% along a, 61% along b and 61% along c, a contrast of 2 points.", "Between 0.5 and 5 eV, a small sphere of it in water absorbs with its most prominent peak at 1.07 eV, where its cross-section for each volume is 6.9 μm² per μm³ and ε is −4.5 + 16i for the polarisation that absorbs most. By 5 eV that cross-section has risen further, to 34. The sphere's plasmon needs ε₁ near −3.5 and a small ε₂.", "From 2.17 eV to 2.89 eV, ε₁ is negative for one polarisation and positive for another, and that is the widest of several such stretches. But to count as hyperbolic it has to be larger in size than ε₂ in both, and no such range is 0.05 eV wide. Within that stretch it comes nearest at 2.44 eV, where ε is −2.3 + 29i along a, 2.2 + 30i along b and 2.6 + 27i along c."]}, "run_times": {"this_property": ["r²SCAN single point with independent-particle optics (12 atoms, 320 k-points, 160-point k-mesh for the optics, 199 bands, k·p interpolation between the k-points): 3.5 min on 4 vCPUs (AMD EPYC)."]}}